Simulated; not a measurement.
{"formula": "MnAg2Au5", "space_group": "I4/mmm", "property": "magnetic ground state among collinear orders", "method": {"name": "r²SCAN", "program": "dft", "known_error": "On metals of V to Ni other than oxides and halides in our tests, it told rightly whether a magnet has a net moment or is an antiferromagnet in 82 of 96, made strong magnets' net moments 14% too large on average, and gave moments to 13 of 22 that have no magnetic order. Its competing phases and elements may have used any of our builds. Put on one zero, their energies agreed within 0.13 meV per atom in nine of ten, but about one magnetic run in fifty ended in another state."}, "notes": ["The moments are spins alone, and a site's is that within a sphere whose radius is about 0.4 of its atom's shortest bond.", "The values with spin–orbit coupling rest on a further run, with no atom moved and the spins started along c. All the others leave it out.", "Plain r²SCAN's moments in the antiferromagnetic metals that we tested were about right where the measured ones are large, but 1 to 2 μB too high where those are about 2 μB or less. Plain r²SCAN also gives moments, small or large, to many metals that have no magnetic order."], "caution": "Some of these results are doubtful; see the notes after them.", "values": {"magnetic_order": "antiferromagnetic", "kind_of_order_is_decided_in_this_method": false, "net_moment_μB_per_formula_unit": 0.0, "site_moments_μB": {"Mn": [4.36, -4.36]}, "with_spin_orbit": {"sizes_of_spin_moments_μB": {"Mn": 4.35}}, "without_it_on_the_same_k_points": {"sizes_of_spin_moments_μB": {"Mn": 4.36}}, "list_of_orders": [{"order": "the ground state's order (spins opposed in half of the Mn–Mn pairs at 4.08 Å and half at 8.74 Å)", "energy_meV_per_magnetic_atom": -12.9}, {"order": "parallel spins", "energy_meV_per_magnetic_atom": 0}, {"order": "spins opposed in none of the Mn–Mn pairs at 4.08 Å and all at 8.74 Å", "energy_meV_per_magnetic_atom": 28}, {"order": "spins opposed in all of the Mn–Mn pairs at 4.08 Å and half at 8.74 Å", "energy_meV_per_magnetic_atom": 30}]}, "structure": {"cell": {"a": 4.085, "c": 16.468}, "sites": [["Mn", "2a", 0, 0, 0], ["Ag", "4e", 0, 0, 0.2516], ["Au", "2b", 0, 0, 0.5], ["Au", "8g", 0, 0.5, 0.1227]], "relaxed_in": "r²SCAN", "starting_structure": "a calculated one from the Alexandria database"}, "ground_state": {"method": "r²SCAN", "program": "dft", "energy_above_hull_meV_per_atom": 10}, "notes_on_the_results": {"notes": ["By their coarse meshes of k-points, the list's energies can be several meV off.", "The magnetic order is undecided, since the lowest states are too close to rank with confidence. One of them has a net moment of 4.5 μB per formula unit, and the values are for another. Spins are opposed in half of the Mn–Mn pairs at 4.09 Å and in all at 5.78 Å. The spins form alternating (101) layers, 4.0 Å apart.", "This is the lowest state found from four collinear starts. The list's distances and energies, per Mn, are from rougher runs with fewer k-points, on the structure relaxed from parallel spins. With the two compared states relaxed and with the full k-points, this state lies 0.7 meV per Mn below parallel spins.", "By our own fit to the orders' energies, the couplings compete. So a non-collinear order, which this search leaves out, may be lower.", "In its magnetic order, a distortion strains the crystal by up to 0.3%, which is averaged out in the structure that is given."]}}